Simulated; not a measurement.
{"formula": "Na", "space_group": "Im-3m", "property": "sound speeds, the Debye temperature, and rough estimates of the thermal conductivity", "method": {"name": "Christoffel's equation for sound, starting from the crystal as relaxed in revTPSS", "program": "VASP 6.6.1", "run_in": "revTPSS", "by_quantity": ["Debye temperature, longitudinal speed of sound, transverse speed of sound: revTPSS, from the elastic constants"], "in_general": "The elastic constants, from strained cells in the ground state's own method, give the speeds and the Debye temperature. Cahill's model gives the conductivity of a glass, and Slack's formula a rough one for the crystal, with no scattering calculated and the anharmonicity guessed from Poisson's ratio. In our test on 51 measured crystals, with r²SCAN's elastic constants, Slack's was typically off by a factor of 2.6, either way. The ground state's own program gives the stresses. Our own scripts fit the elastic constants to them, and apply the published formulas.", "as_run": ["VASP left the PAW compensation charge out of the functional (LNOAUGXC), except in each run's rough start in PBEsol."]}, "values": {"longitudinal_sound_speed_of_a_polycrystal_in_km/s": 3.34, "shear_sound_speed_of_a_polycrystal_in_km/s": 1.67, "Debye_mean_of_the_sound_speeds_in_km/s": 1.73, "highest_sound_speed_in_any_direction_in_km/s": 3.96, "lowest_sound_speed_in_any_direction_in_km/s": 0.86, "acoustic_impedance_of_a_polycrystal_in_MRayl": 3.4, "Debye_temperature_from_the_elastic_constants_in_K": 154, "least_lattice_thermal_conductivity_at_300_K_by_Cahill's_model_in_W/(m_K)": 0.32, "lattice_thermal_conductivity_at_300_K_by_Slack's_formula_in_W/(m_K)": null}, "structure": {"cell": {"a": 4.213}, "sites": [["Na", "2a", 0, 0, 0]], "relaxed_in": "revTPSS", "starting_structure": "a measured one from the Crystallography Open Database"}, "notes_on_the_results": {"notes": ["Sound, from the elastic constants by VASP's revTPSS: in a polycrystal 3.34 km/s lengthwise and 1.67 in shear, from a bulk modulus of 7.5 GPa, a shear modulus of 2.8 GPa and a density of 1.02 g/cm³. Its acoustic impedance is 3.4 MRayl.", "The three waves' speeds in km/s are 2.90, 2.49 and 2.49 along a. Over all directions they range from 0.86 to 3.96.", "Debye temperature: 154 K, from a mean speed of 1.73 km/s, which is over the single crystal's directions and weights the slowest waves most.", "Cahill's model gives 0.32 W/(m K) at 300 K for the conductivity that its lattice would have as a glass, which is roughly the least that it could have.", "In revTPSS it is a metal, whose electrons carry and scatter heat, so Slack's estimate is left out.", "VASP left the PAW compensation charge out of the functional (LNOAUGXC), except in each run's rough start in PBEsol. The crystal was first relaxed again with that setting, which made its volume 0.4% larger. This calculation doesn't test the error that LNOAUGXC itself brings.", "Each strained cell's stress is from a further run on its relaxed atoms, which was restarted until that stress changed by under 0.004 GPa."]}, "run_times": {"this_calculation": ["VASP, revTPSS single point for the elastic constants, 3 runs (1 atom): from 17 s (5×5×5 k-mesh, light settings) to 14 min (22×22×22 k-mesh, restarted until its stress was steady) on 4 vCPUs, summing to 25 min.", "The learned potential PET-OMat, finite-difference Hessian to precondition DFT's relaxation for the elastic constants, 4 runs (1 atom): 1 to 12 s each on 4 vCPUs, summing to 25 s.", "VASP, revTPSS relaxation for the elastic constants, 2 runs (1 atom, 3 steps): 98 s (11×11×11 k-mesh) and 1.7 min (15×15×15 k-mesh) on 4 vCPUs.", "VASP, revTPSS relaxation in a fixed cell for the elastic constants, 2 runs (1 atom, 22×22×22 k-mesh, 1 step): 4.4 to 5.8 min each on 4 vCPUs (AMD EPYC).", "Together these used 2.6 vCPU-hours."]}}